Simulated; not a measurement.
{"formula": "Ca2IrCu3", "space_group": "R-3m", "property": "relaxed structure and formation energy", "method": {"name": "r²SCAN", "program": "dft", "known_error": "On alloys and other crystals with few anions or none in our tests, it missed measured formation enthalpies by 0.05 eV per atom and volumes by 1.5% on average. Its competing phases and elements may have used one too. Put on one zero, their energies agreed within 0.13 meV per atom in nine of ten, but about one magnetic run in fifty ended in another state."}, "notes": ["A learned potential took the relaxation's first steps, and DFT finished it. No distortion of lower symmetry was looked for, except any that an order of spins or orbitals brings, so the crystal may be unstable against one.", "The values with spin–orbit coupling rest on a further run, with no atom moved. All the others leave it out.", "The hull is built from a list of measured and predicted phases of these elements, in the same method. Most of those were relaxed by a learned potential and then loosely by DFT, which in a few left the potential's cell as it was.", "In our tests the cohesive energies of 22 transition metals missed by 0.4 eV per atom on average, and a compound carries its elements' errors in proportion.", "The states at the Fermi level are averaged over about 0.1 eV.", "The formation energy is relative to fcc Ca, fcc Ir and fcc Cu.", "Our list of phases has no other structure of this formula, so none was compared."], "values": {"formation_energy_eV_per_atom": -0.268, "energy_above_hull_meV_per_atom": 0, "cohesive_energy_eV_per_atom": 4.1, "band_gap_eV": 0.0, "states_at_fermi_level_per_eV_per_atom": 0.33, "unenhanced_sommerfeld_coefficient_mJ_per_K2_per_mol_of_atoms": 0.78, "density_g_per_cm3": 7.65, "volume_Å3_per_atom": 16.75, "magnetic_order": "none", "formation_energy_with_spin_orbit_eV_per_atom": -0.262, "band_gap_with_spin_orbit_eV": 0.0, "states_at_fermi_level_with_spin_orbit_per_eV_per_atom": 0.34, "dimensions_of_bonding": 3, "is_polar": false, "nearest_neighbours_Å": {"Cu–Cu": 2.56, "Ir–Cu": 2.66, "Ca–Ir": 3.01}, "neighbours": {"Ca": "3 Ir at 3.01 Å, 9 Cu (6 at 3.06 and 3 at 3.11 Å) and 4 Ca (3 at 3.14 and 1 at 3.35 Å)", "Ir": "6 Cu at 2.66 Å and 6 Ca at 3.01 Å [icosahedron]", "Cu": "4 Cu at 2.56 Å, 2 Ir at 2.66 Å and 6 Ca (4 at 3.06 and 2 at 3.11 Å) [icosahedron]"}, "lowest_mixture_of_other_formulas": [{"formula": "CaCu5", "space_group": "P6/mmm", "share_of_atoms": 0.455, "formation_energy_eV_per_atom": -0.115, "structure_is_from": "the Materials Project"}, {"formula": "CaIrCu", "space_group": "Imma", "share_of_atoms": 0.364, "formation_energy_eV_per_atom": -0.371, "structure_is_from": "Alexandria"}, {"formula": "Ca3Ir", "space_group": "Pnma", "share_of_atoms": 0.182, "formation_energy_eV_per_atom": -0.327, "structure_is_from": "Alexandria"}], "energy_above_that_mixture_meV_per_atom": -22}, "structure": {"cell": {"a": 5.127, "c": 13.243}, "sites": [["Ca", "6c", 0, 0, 0.3734], ["Ir", "3a", 0, 0, 0], ["Cu", "9d", 0.5, 0, 0.5]], "relaxed_in": "r²SCAN", "before_relaxation": {"source": "a calculated one from the Alexandria database", "space_group": "R-3m", "cell": {"a": 5.191, "c": 13.342}, "sites": [["Ca", "6c", 0, 0, 0.3731], ["Ir", "3a", 0, 0, 0], ["Cu", "9d", 0.5, 0, 0.5]]}}, "notes_on_the_results": {"notes": ["The relaxed crystal is itself among the listed phases, one from Alexandria.", "No lower state came from starting with parallel spins."]}, "run_times": {"relaxation_and_ground_state": ["The learned potential PET-MAD, first guess at the structure, which DFT may not use (6 atoms): 12 s on 4 vCPUs (AMD EPYC).", "r²SCAN single point, 5 runs (6 atoms): from 8 s (7×7×7 k-mesh, light settings) to 16 s (1,024 k-points) on 4 vCPUs (AMD EPYC), summing to 59 s.", "r²SCAN relaxation (6 atoms, 432 k-points, 5 steps): 14 s on 4 vCPUs (AMD EPYC).", "r²SCAN single point with band energies (6 atoms, 448 k-points, bands at 247 k-points): 34 s on 4 vCPUs (AMD EPYC).", "r²SCAN single point with density of states (6 atoms, 6×6×6 k-mesh, 12×12×12 k-mesh for the density of states): 21 s on 4 vCPUs (AMD EPYC).", "r²SCAN+SOC single point with density of states (6 atoms, 6×6×6 k-mesh, 12×12×12 k-mesh for the density of states): 14 s on 16 vCPUs (AMD EPYC).", "Together these used 13 vCPU-minutes."]}}